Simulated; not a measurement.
{"formula": "Rb2MgZn3F12", "space_group": "R-3m", "property": "relaxed structure and formation energy", "method": {"name": "r²SCAN", "program": "dft", "known_error": "On oxides and halides in our tests, it missed measured formation enthalpies by 0.07 eV per atom and volumes by 1% on average. Its competing phases and elements may have used any of our builds. Put on one zero, their energies agreed within 0.13 meV per atom in nine of ten, but about one magnetic run in fifty ended in another state."}, "notes": ["A learned potential took the relaxation's first steps, and DFT finished it. No distortion of lower symmetry was looked for, except any that an order of spins or orbitals brings, so the crystal may be unstable against one.", "The hull is built from a list of measured and predicted phases of these elements, in the same method. Most of those were relaxed by a learned potential and then loosely by DFT, which in a few left the potential's cell as it was.", "The states at the Fermi level are averaged over about 0.1 eV.", "A label such as F1 counts that element's sites, in the structure's order.", "The formation energy is relative to bcc Rb, hcp Mg, hcp Zn and F₂ molecules.", "Our list of phases has no other structure of this formula, so none was compared.", "Without a U, r²SCAN can turn an insulating oxide or halide with moments into a metal.", "r²SCAN can give a metal moments that are too large, or that the real one lacks, and can choose the wrong order."], "values": {"formation_energy_eV_per_atom": -2.641, "energy_above_hull_meV_per_atom": 14, "cohesive_energy_eV_per_atom": 3.65, "band_gap_eV": 0.0, "states_at_fermi_level_per_eV_per_atom": 0.27, "unenhanced_sommerfeld_coefficient_mJ_per_K2_per_mol_of_atoms": 0.63, "density_g_per_cm3": 3.87, "volume_Å3_per_atom": 14.77, "magnetic_order": "ferromagnetic", "kind_of_order_is_decided_in_this_method": true, "net_moment_μB_per_formula_unit": 2.0, "dimensions_of_bonding": 3, "is_polar": false, "nearest_neighbours_Å": {"Zn–F": 1.91, "Mg–F": 1.97, "Rb–F": 3.05}, "neighbours": {"Rb": "6 F (3 at 3.05 and 3 at 3.14 Å) [RbF₆ octahedron; 12 more F at 3.58 to 3.68 Å]", "Mg": "6 F at 1.97 Å [MgF₆ octahedron, angles 85 to 95°]", "Zn": "6 F (2 at 1.91 and 4 at 1.95 Å) [ZnF₆ octahedron, angles 86 to 94°]", "F1": "2 Zn at 1.95 Å (137° apart) and 1 Rb at 3.14 Å", "F2": "1 Zn at 1.91 Å, 1 Mg at 1.97 Å and 1 Rb at 3.05 Å"}, "shortest_distances_of_other_pairs_Å": {"Mg–Zn": 3.58, "Zn–Zn": 3.64}, "lowest_mixture_of_other_formulas": [{"formula": "RbZn2F6", "space_group": "Pnma", "share_of_atoms": 0.75, "formation_energy_eV_per_atom": -2.456, "structure_is_by_analogy": true}, {"formula": "RbMgF3", "space_group": "Pm-3m", "share_of_atoms": 0.139, "formation_energy_eV_per_atom": -3.541, "structure_is_from": "the Materials Project"}, {"formula": "MgF2", "space_group": "P4_2/mnm", "share_of_atoms": 0.083, "formation_energy_eV_per_atom": -3.835, "structure_is_from": "the Materials Project"}, {"formula": "F2", "space_group": "C2/c", "share_of_atoms": 0.028, "formation_energy_eV_per_atom": -0.048, "structure_is_from": "the Materials Project"}], "energy_above_that_mixture_meV_per_atom": 14}, "structure": {"cell": {"a": 7.278, "c": 17.385}, "sites": [["Rb", "6c", 0, 0, 0.3724], ["Mg", "3a", 0, 0, 0], ["Zn", "9d", 0.5, 0, 0.5], ["F", "18h", 0.1306, 0.8694, 0.1893], ["F", "18h", 0.1329, 0.8671, 0.9405]], "relaxed_in": "r²SCAN", "before_relaxation": {"source": "a calculated one from the Alexandria database", "space_group": "R-3m", "cell": {"a": 7.414, "c": 17.721}, "sites": [["Rb", "6c", 0, 0, 0.3729], ["Mg", "3a", 0, 0, 0], ["Zn", "9d", 0.5, 0, 0.5], ["F", "18h", 0.1316, 0.8684, 0.1898], ["F", "18h", 0.1329, 0.8671, 0.9413]]}}, "notes_on_the_results": {"notes": ["Through its 6 F, Mg shares corners with 6 Zn. Through its 6 F, Zn shares corners with 2 Mg and 4 Zn (Zn–F–Zn 137°). That count leaves out Rb.", "Its Fermi level lies about 0.5 eV below a gap of about 5.7 eV, with 2 holes between them for every 18 atoms."]}, "run_times": {"relaxation_and_ground_state": ["The learned potential PET-MAD, first guess at the structure, which DFT may not use (18 atoms): 12 s on 4 vCPUs (AMD EPYC).", "r²SCAN single point, 4 runs (18 atoms): from 12 s (5×5×5 k-mesh, light settings) to 20 s (128 k-points, spin-polarised, light settings) on 4 vCPUs (Intel Xeon), summing to 65 s.", "r²SCAN single point, 10 runs (spin-polarised): from 11 s (36 atoms, 64 k-points, light settings) to 92 s (72 atoms, 64 k-points, light settings) on 16 vCPUs, summing to 5.3 min.", "r²SCAN relaxation (18 atoms, 175 k-points, spin-polarised, 6 steps): 33 s on 16 vCPUs (Intel Xeon).", "r²SCAN single point with band energies, 2 runs (18 atoms, 484 k-points, spin-polarised): 18 s (bands at 101 k-points) and 31 s (bands at 4 k-points) on 16 vCPUs.", "Together these used 1.9 vCPU-hours."]}}